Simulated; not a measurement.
{"formula": "Ni8PdPt6", "space_group": "C2/m", "property": "relaxed structure and formation energy", "method": {"name": "r²SCAN", "program": "dft", "known_error": "On magnetic metals in our tests, it missed measured formation enthalpies by 0.08 eV per atom and volumes by 2% on average. Its competing phases and elements may have used any of our builds. Put on one zero, their energies agreed within 0.13 meV per atom in nine of ten, but about one magnetic run in fifty ended in another state."}, "notes": ["A learned potential took the relaxation's first steps, and DFT finished it. No distortion of lower symmetry was looked for, except any that an order of spins or orbitals brings, so the crystal may be unstable against one.", "The values with spin–orbit coupling rest on a further run, with no atom moved and the spins started along c. All the others leave it out.", "The hull is built from a list of measured and predicted phases of these elements, in the same method. Most of those were relaxed by a learned potential and then loosely by DFT, which in a few left the potential's cell as it was.", "In our tests the cohesive energies of 22 transition metals missed by 0.4 eV per atom on average, and a compound carries its elements' errors in proportion.", "The states at the Fermi level are averaged over about 0.1 eV.", "A label such as Ni1 counts that element's sites, in the structure's order.", "The formation energy is relative to ferromagnetic fcc Ni, fcc Pd (ferromagnetic in r²SCAN, unlike the real metal; the moments lower that metal by about 10 meV per Pd atom) and fcc Pt.", "Our list of phases has no other structure of this formula, so none was compared.", "r²SCAN can give a metal moments that are too large, or that the real one lacks, and can choose the wrong order."], "values": {"formation_energy_eV_per_atom": -0.079, "energy_above_hull_meV_per_atom": 33, "cohesive_energy_eV_per_atom": 5.11, "band_gap_eV": 0.0, "states_at_fermi_level_per_eV_per_atom": 0.9, "unenhanced_sommerfeld_coefficient_mJ_per_K2_per_mol_of_atoms": 2.12, "density_g_per_cm3": 14.89, "volume_Å3_per_atom": 12.99, "magnetic_order": "ferromagnetic", "kind_of_order_is_decided_in_this_method": true, "net_moment_μB_per_formula_unit": 9.44, "formation_energy_with_spin_orbit_eV_per_atom": -0.075, "band_gap_with_spin_orbit_eV": 0.0, "states_at_fermi_level_with_spin_orbit_per_eV_per_atom": 0.99, "dimensions_of_bonding": 3, "is_polar": false, "nearest_neighbours_Å": {"Ni–Pt": 2.52, "Ni–Pd": 2.64}, "neighbours": {"Ni1": "6 Pt (2 at 2.57, 2 at 2.60 and 2 at 2.64 Å) and 6 Ni (2 at 2.63, 2 at 2.65 and 2 at 2.67 Å) [cuboctahedron]", "Ni2": "6 Pt (1 at 2.52, 3 at 2.64 and 2 at 2.65 Å), 5 Ni (1 at 2.58, 2 at 2.63 and 2 at 2.67 Å) and 1 Pd at 2.64 Å [cuboctahedron]", "Ni3": "6 Pt at 2.59 to 2.72 Å, 5 Ni at 2.60 to 2.65 Å and 1 Pd at 2.66 Å [cuboctahedron]", "Pd": "6 Ni (2 at 2.64 and 4 at 2.66 Å) and 6 Pt (4 at 2.66 and 2 at 2.74 Å) [cuboctahedron]", "Pt1": "8 Ni at 2.52 to 2.72 Å, 3 Pt (1 at 2.70 and 2 at 2.74 Å) and 1 Pd at 2.74 Å [cuboctahedron]", "Pt2": "8 Ni at 2.59 to 2.69 Å, 3 Pt (1 at 2.61, 1 at 2.63 and 1 at 2.74 Å) and 1 Pd at 2.66 Å [cuboctahedron]"}, "lowest_mixture_of_other_formulas": [{"formula": "NiPt", "space_group": "P4/mmm", "share_of_atoms": 0.689, "formation_energy_eV_per_atom": -0.132, "structure_is_from": "the Materials Project"}, {"formula": "Ni3Pt", "space_group": "Pm-3m", "share_of_atoms": 0.222, "formation_energy_eV_per_atom": -0.09, "structure_is_from": "the Materials Project"}, {"formula": "NiPd3", "space_group": "P4/mmm", "share_of_atoms": 0.089, "formation_energy_eV_per_atom": -0.023, "structure_is_by_analogy": true}], "energy_above_that_mixture_meV_per_atom": 33}, "structure": {"cell": {"a": 8.267, "b": 11.23, "c": 5.894, "beta": 134.6}, "sites": [["Ni", "4g", 0, 0.3325, 0], ["Ni", "4i", 0.4004, 0, 0.5965], ["Ni", "8j", 0.1035, 0.1671, 0.4048], ["Pd", "2a", 0, 0, 0], ["Pt", "4i", 0.2122, 0, 0.796], ["Pt", "8j", 0.1986, 0.3302, 0.7947]], "relaxed_in": "r²SCAN", "before_relaxation": {"source": "a calculated one from the Alexandria database", "space_group": "C2/m", "cell": {"a": 8.367, "b": 11.311, "c": 5.939, "beta": 134.71}, "sites": [["Ni", "4g", 0, 0.3321, 0], ["Ni", "4i", 0.4036, 0, 0.6015], ["Ni", "8j", 0.1042, 0.1677, 0.4057], ["Pd", "2a", 0, 0, 0], ["Pt", "4i", 0.2103, 0, 0.7943], ["Pt", "8j", 0.2004, 0.3308, 0.7956]]}}, "run_times": {"relaxation_and_ground_state": ["The learned potential PET-OMat, first guess at the structure, which DFT may not use (15 atoms): 9 s on 4 vCPUs (AMD EPYC).", "r²SCAN single point, 2 runs (15 atoms): 22 s (180 k-points, light settings) and 55 s (48 k-points, spin-polarised) on 4 vCPUs.", "r²SCAN single point, 42 runs (spin-polarised): from 15 s (15 atoms, 200 k-points, light settings) to 82 s (30 atoms, 216 k-points) on 16 vCPUs, summing to 23 min.", "r²SCAN relaxation, 2 runs (spin-polarised): 46 s (15 atoms, 200 k-points, 5 steps) and 52 s (30 atoms, 100 k-points, 6 steps) on 16 vCPUs (AMD EPYC).", "r²SCAN single point with band energies (15 atoms, 432 k-points, bands at 294 k-points, spin-polarised): 93 s on 16 vCPUs (AMD EPYC).", "r²SCAN single point with density of states (15 atoms, 112 k-points, 896-point k-mesh for the density of states, spin-polarised): 40 s on 16 vCPUs (AMD EPYC).", "r²SCAN+SOC single point with density of states (15 atoms, 112 k-points, 896-point k-mesh for the density of states): 2.4 min on 16 vCPUs (AMD EPYC).", "Together these used 7.8 vCPU-hours."]}}